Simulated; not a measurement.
{"formula": "Ca3Ti2O7", "space_group": "Cmc2_1", "property": "vacancy", "of": {"defect": "Ca vacancy", "site": ["Ca", "8b", 0.1876, 0.2415, 0.0761], "charge": 0}, "method": {"name": "r²SCAN supercell, relaxed in a fixed cell", "program": "our DFT code", "known_error": "In 25 pure metals the vacancy's energy was 0.3 eV from the measured one on average and up to 1.1 eV off, and five vacancies other than O's in compounds with a gap were 0.2 to 1.1 eV too low; no alloy or metallic compound was checked, and of magnetic compounds only two oxides, whose O vacancies were 0.3 and 0.9 eV too high."}, "notes": ["Those differ slightly, which adds to the error of any difference between the runs, and can by itself fail a check.", "It is in a supercell of 96 atoms that repeats every 10.9 Å.", "In the compound the chemical potential of Ca is at most its element's, and wherever it is lower, the vacancy costs less by as much.", "Only the neutral defect was calculated, though in a crystal with a gap a charged one may cost less.", "An element's sites are numbered in the order in which the structure lists them.", "The remaining notes are on the crystal's structure and ground state.", "The gap in r²SCAN is typically 20 to 30% too narrow, by our tests."], "caution": "Some of these results are doubtful; see the notes after them.", "structure": {"cell": {"a": 19.385, "b": 5.406, "c": 5.451}, "sites": [["Ca", "4a", 0, 0.2462, 0], ["Ca", "8b", 0.1876, 0.2415, 0.0761], ["Ti", "8b", 0.0996, 0.2499, 0.5438], ["O", "4a", 0, 0.3215, 0.5516], ["O", "8b", 0.0843, 0.0388, 0.2446], ["O", "8b", 0.1121, 0.4601, 0.824], ["O", "8b", 0.1976, 0.1861, 0.5164]], "relaxed_in": "r²SCAN", "starting_structure": "a calculated one from the Materials Project"}, "values": {"formation_energy_with_its_atom_put_in_its_element_eV": 9.35, "the_same_with_no_atom_moved_eV": 10.47, "element_as": "fcc Ca (space group Fm-3m)", "change_of_net_moment_muB": 2.0, "is_lower_by_another_search": true}, "ground_state": {"method": "r²SCAN", "program": "our DFT code", "energy_above_hull_meV_per_atom": 11, "magnetic_order": "none"}, "notes_on_the_results": {"notes": ["Of the sites that DFT relaxed, the cheapest is Ca2.", "Relaxing moves the nearest atoms: 6 O by 0.01 to 0.55 Å outwards. The distances that shorten by 0.4 Å or more, to under 3.6 Å, are 2 Ca–O from 3.09 to 2.57 Å and 1 O–O from 2.74 to 2.30 Å.", "The crystal's gap in r²SCAN is 2.90 eV, and the vacancy leaves 1.0 empty states in it, about 0.3 eV above the valence band, and 1.0 empty states in it, about 0.9 eV above the valence band.", "Many real oxides, nitrides and halides trap a hole on one or two anions beside a cation's vacancy, and a functional without exact exchange tends to spread it. So such a vacancy's empty levels may lie much deeper in the gap, and nothing here shows that it is a shallow acceptor.", "A learned potential (PET-OMat) gave DFT its first guesses, and found no other low minimum by pushing the atoms around this vacancy. From the undistorted crystal, DFT reached the same energy. Eight further starting structures for DFT had a new bond between two of the vacancy's anions. Those gave no clearly lower form. Also relaxed: Ca2 from a starting structure with bonded anions, 0.20 eV higher (its largest move is O's 0.78 Å and its shortest new contact is O–O at 1.49 Å); Ca1 from a starting structure with bonded anions, 0.31 eV higher (its largest move is O's 1.11 Å and its shortest new contact is O–O at 1.47 Å); Ca1 from a starting structure with bonded anions, 0.50 eV higher (its largest move is O's 1.07 Å and its shortest new contact is O–O at 1.48 Å); Ca1 from its first guess, 0.58 eV higher; Ca2 from a starting structure with bonded anions, 0.59 eV higher; Ca1 from a starting structure with bonded anions, 0.72 eV higher.", "Our separate study of its charges, by VASP in the same functional, gave the neutral vacancy 8.94 eV against its element. So a lower form may have been missed here, though that study's supercell and single k-point may account for a few tenths of an eV."]}, "run_times": {"this_property": ["The learned potential PET-OMat, relaxations of a supercell with a vacancy (95 atoms, 2 defect positions): 1.8 min on 16 vCPUs (Intel Xeon).", "Our DFT code, r²SCAN relaxation in a fixed cell, 15 runs (9 k-points): from 59 s (95 atoms, 10 steps) to 5.3 min (95 atoms, spin-polarised, 17 steps) on 16 vCPUs (AMD EPYC), summing to 31 min.", "Our DFT code, r²SCAN single point, 28 runs: from 14 s (24 atoms, 64 k-points) to 2.5 min (95 atoms, 16 k-points, spin-polarised) on 16 vCPUs (AMD EPYC), summing to 38 min.", "Our DFT code, r²SCAN single point (24 atoms, 36 k-points): 20 s on 4 vCPUs (AMD EPYC).", "Our DFT code, r²SCAN single point, 4 runs (95 atoms, 9 k-points, spin-polarised): 3.1 to 4.3 min each on 16 vCPUs (AMD EPYC), summing to 15 min.", "Together these used 23 vCPU-hours.", "Its runs, timed or not, include those on the perfect crystal, but not any shared ones behind its element's energy."]}}